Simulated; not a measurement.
{"material": "amorphous Fe₇₆B₂₄", "nominal_atomic_percent": {"B": 24.0, "Fe": 76.0}, "how_its_cells_were_made": "The learned potential PET-OMat-S 1.0 cooled 4 melts of about 100 atoms (starting temperature 2300 to 2600 K) at 63 to 71 K/ps, with its pressure corrected to DFT's, to 45% of their starting temperature, and then to 300 K in a few ps. VASP, in r²SCAN at one k-point, with collinear spin from a ferromagnetic start, then relaxed each glass's atoms and volume at 0 K. So fast a quench leaves more disorder than a real glass has, and the composition may really crystallise or unmix.", "cell": "Number 4 of 4. One cell's values scatter about the glass's.", "atoms_in_the_cell": {"B": 24, "Fe": 76}, "structure": {"method": "A learned potential's quench, relaxed in r²SCAN by VASP.", "cubic_cell_side_angstrom": 10.085, "positions_angstrom": {"B": [[2.24, 5.84, 4.4], [0.93, 0.17, 9.63], [8.35, 5.48, 0.05], [0.36, 8.13, 7.2], [5.59, 7.05, 1.03], [8.72, 9.37, 2.37], [7.51, 2.29, 3.61], [9.4, 4.59, 8.99], [2.18, 1.14, 4.03], [5.76, 9.68, 8.01], [1.76, 2.36, 7.74], [5.69, 4.47, 8.95], [3.32, 9.07, 0.0], [4.64, 3.04, 4.51], [8.84, 5.75, 1.77], [7.66, 8.8, 9.6], [1.71, 4.08, 7.34], [9.42, 5.92, 4.76], [2.93, 1.19, 7.07], [5.66, 10.05, 4.64], [3.13, 3.15, 0.42], [5.97, 2.85, 8.42], [8.49, 1.77, 0.47], [9.43, 1.17, 6.93]], "Fe": [[5.16, 2.71, 0.22], [7.66, 5.24, 7.76], [5.66, 8.85, 9.98], [3.69, 9.61, 8.14], [1.23, 3.65, 9.34], [8.96, 7.23, 8.99], [1.87, 4.22, 1.55], [7.77, 6.21, 3.62], [9.41, 3.71, 1.02], [7.08, 0.24, 1.29], [9.04, 9.47, 8.09], [6.76, 5.04, 1.42], [1.23, 1.83, 5.68], [7.61, 3.5, 9.47], [7.05, 0.91, 9.1], [4.51, 3.74, 2.32], [9.81, 3.37, 7.28], [6.29, 6.15, 5.66], [8.98, 1.46, 2.43], [8.99, 2.02, 5.09], [2.19, 6.94, 0.9], [6.51, 6.36, 9.47], [5.65, 3.88, 6.52], [0.33, 5.83, 0.25], [3.98, 8.04, 1.76], [0.43, 5.91, 7.58], [6.9, 8.26, 4.92], [8.82, 4.02, 3.3], [6.39, 4.09, 3.88], [5.05, 1.41, 7.41], [2.71, 5.52, 6.37], [8.65, 7.2, 6.31], [2.67, 1.32, 9.4], [0.56, 10.05, 3.38], [1.84, 7.85, 3.25], [4.48, 0.42, 1.06], [7.66, 7.64, 1.32], [1.23, 8.23, 9.21], [5.47, 1.48, 3.09], [0.79, 1.72, 0.99], [7.25, 0.07, 6.46], [5.93, 8.84, 2.76], [4.35, 5.05, 4.74], [9.75, 1.73, 8.94], [7.01, 2.66, 1.66], [9.25, 9.8, 0.44], [3.8, 7.42, 4.73], [4.79, 5.92, 7.57], [10.03, 7.82, 1.59], [6.38, 1.97, 5.26], [4.88, 8.9, 6.22], [2.59, 3.71, 3.96], [0.71, 2.61, 3.31], [2.46, 5.66, 8.91], [3.24, 5.85, 2.67], [0.95, 7.15, 5.37], [2.57, 7.7, 7.2], [9.22, 8.0, 3.86], [3.75, 3.51, 8.45], [3.59, 9.71, 3.42], [3.28, 3.17, 6.17], [8.16, 4.4, 5.6], [3.92, 1.18, 5.15], [7.63, 2.4, 7.23], [4.35, 5.29, 0.4], [0.54, 5.68, 3.01], [1.92, 9.62, 1.34], [4.07, 7.38, 9.25], [5.51, 6.38, 3.04], [7.7, 0.17, 3.94], [6.78, 7.92, 7.69], [1.19, 0.12, 7.6], [2.93, 1.79, 2.19], [9.67, 9.58, 5.67], [0.64, 4.4, 5.28], [2.18, 9.49, 5.5]]}}, "density": {"method": "The volume that VASP's r²SCAN gave after the learned potential's quench.", "known_error": "Against 31 measured amorphous metals it was 3% high on average, and its root-mean-square error in a change was 9%.", "g_per_cm3": 7.29}}